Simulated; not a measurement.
{"formula": "Nb2SiS10", "space_group": "P2_12_12", "property": "refractive index and optical absorption", "method": {"name": "r²SCAN+rVV10 by independent particles, moved to HSE06's gap, without excitons, local fields, phonons or spin–orbit coupling", "program": "dft", "known_error": "We have no test on magnets, and in our tests on 54 other crystals with direct gaps over 1.2 eV, it missed the refractive index measured below the gap by 3% on average."}, "notes": ["In a magnet one shift for all transitions is crude, and those within an ion's own shell, which colour many such crystals, are missing. Local fields would lower the index and the absorption most for light polarised perpendicular to its layers. In our tests on four layered semiconductors, that index less the one within the layers was 0.2 to 0.6 too high, so a large birefringence may be half the real one, and a small one many times too small or of the wrong sign.", "The onsets share the error of HSE06's gap. We have no test on such magnets, and in our tests on 44 magnetic insulators of 3d metals HSE06 missed the measured gap by 0.7 eV on average.", "Coordinates of k are in the reciprocal axes of the conventional cell.", "The remaining notes are on the crystal's structure and ground state.", "r²SCAN+rVV10 can choose the wrong magnetic order, or give one to a crystal that really has none."], "caution": "Some of these results are doubtful; see the notes after them.", "structure": {"cell": {"a": 13.152, "b": 13.803, "c": 7.051}, "sites": [["Nb", "4c", 0.0779, 0.2424, 0.4249], ["Nb", "4c", 0.2016, 0.7488, 0.4278], ["Si", "4c", 0.0587, 0.6539, 0.1054], ["S", "4c", 0.0581, 0.6211, 0.4027], ["S", "4c", 0.0628, 0.818, 0.65], ["S", "4c", 0.066, 0.8805, 0.3854], ["S", "4c", 0.0726, 0.5304, 0.9256], ["S", "4c", 0.071, 0.2618, 0.0671], ["S", "4c", 0.1507, 0.3513, 0.6747], ["S", "4c", 0.1728, 0.1106, 0.5929], ["S", "4c", 0.194, 0.7308, 0.0685], ["S", "4c", 0.2018, 0.3803, 0.4057], ["S", "4c", 0.2255, 0.1368, 0.3234]], "relaxed_in": "r²SCAN+rVV10", "starting_structure": "a guess, made by putting other elements into another crystal's structure, and relaxing or resizing it with learned potentials"}, "values": {"refractive_index_at_long_wavelengths": 2.67, "electronic_permittivity": 7.12, "refractive_index_at_589_nm": 2.59, "refractive_index_at_589_nm_by_polarisation": {"along a": 2.74, "along b": 2.39, "along c": 2.63}, "birefringence_at_long_wavelengths": 0.459, "birefringence_at_589_nm": 0.351, "abbe_number": null, "onset_of_direct_absorption_at_1_per_μm_eV": 1.18, "onset_above_band_gap_eV": 0.03, "onset_of_direct_absorption_at_10_per_μm_eV": 1.2, "direct_absorption_at_589_nm_per_μm": 1.8, "efficiency_of_an_ideal_solar_cell_0.5_μm_thick_by_direct_absorption_percent": 30.5}, "ground_state": {"method": "r²SCAN+rVV10", "program": "dft", "energy_above_hull_meV_per_atom": 27, "magnetic_order": "antiferromagnetic"}, "notes_on_the_results": {"notes": ["Every transition is moved up by 0.56 eV, which makes the least direct gap 1.18 eV, as in HSE06. The band gap in HSE06 is 1.14 eV, and without phonons nothing is absorbed between the two.", "The transition across r²SCAN+rVV10's least direct gap, at a point near k = (0.39, 0.32, 0.01), is weak: its Kane energy 2|p|²/m is 0.09 eV, as a mean over polarisations (0.08 along a, 0.19 along b and 0.02 along c). The first transition at that point whose mean Kane energy is 1 eV or more lies 3.02 eV higher. But absorption is strong just above that gap, so the transition across the least direct gap doesn't describe the edge.", "Up to 8 eV, the mean ε₂, smoothed by 0.1 eV, has peaks of 4.8 at 1.3 eV, 2.5 at 2.6 eV and 8.9 at 5.0 eV.", "Light of 589 nm lies above the direct gap, so the index there is the real part of a complex one, which we haven't tested and which can change fast with the wavelength. The mean index rises by 0.3713 from 656 to 486 nm, for an Abbe number of 4.3, which doesn't count, since the crystal absorbs at or near those wavelengths.", "Sunlight (AM1.5G) offers 42.8 mA/cm² above the band gap of 1.14 eV, of which a film 500 nm thick on a mirror, with no reflection at its front, absorbs 39.0. With only the radiative loss of a perfect absorber with that gap, a film's efficiency would be 30.5%.", "HSE06 can hold up moments and open a false gap in a compound of a 4d or 5d metal that is really a metal, as many ruthenates and molybdates are.", "The remaining notes are on the crystal's structure and ground state.", "Where a spin is spread over several atoms, as here, the gap in r²SCAN+rVV10 was typically about half of HSE06's in our tests."]}, "run_times": {"this_property": ["HSE06 single point with band energies (52 atoms, 4 k-points, bands at 8 k-points, spin-polarised): 2.6 min on 32 vCPUs (AMD EPYC).", "r²SCAN+rVV10 single point with independent-particle optics (52 atoms, 32 k-points, 452 bands, k·p interpolation between the k-points, spin-polarised): 6.2 min on 16 vCPUs (AMD EPYC).", "r²SCAN+rVV10 single point with independent-particle optics (52 atoms, 32 k-points, 1 k-point for the optics, 116 empty bands, spin-polarised): 6.2 min on 16 vCPUs (AMD EPYC).", "Together these used 4.7 vCPU-hours."]}}